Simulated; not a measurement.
{"formula": "BaP2O6", "space_group": "P2_12_12_1", "property": "effective masses", "method": {"name": "r²SCAN without spin–orbit coupling or phonons, as the bare bands' conductivity masses, averaged over each edge's carriers at 300 K", "program": "The DFT code and BoltzTraP2 26.3.1", "known_error": "We have no test on bands as narrow as its holes', whose masses depend strongly on the functional, and whose real carriers often hop as small polarons, while in our tests the electrons' masses of 12 semiconductors were 8% off HSE06's."}, "notes": ["A carrier's mass is the harmonic mean over directions.", "The distance to the next band is the least at one k-point, among the states within 0.1 eV of the edge.", "The remaining notes are on the crystal's structure and ground state.", "The gap in r²SCAN is typically 20 to 30% too narrow, by our tests."], "structure": {"cell": {"a": 4.511, "b": 8.35, "c": 13.434}, "sites": [["Ba", "4a", 0.0107, 0.0554, 0.124], ["P", "4a", 0.0368, 0.3234, 0.6536], ["P", "4a", 0.0412, 0.9711, 0.3952], ["O", "4a", -0.0003, 0.868, 0.7402], ["O", "4a", 0.0249, 0.882, 0.2994], ["O", "4a", 0.0309, 0.66, 0.8829], ["O", "4a", 0.0384, 0.3814, 0.0127], ["O", "4a", 0.1319, 0.6391, 0.1155], ["O", "4a", 0.1342, 0.9558, 0.9154]], "relaxed_in": "r²SCAN", "starting_structure": "a measured one from the Crystallography Open Database"}, "values": {"electron_mass_mₑ": 0.5, "electron_masses_by_direction_mₑ": {"along b": 0.48, "along a": 0.49, "along c": 0.53}, "electron_density_of_states_mass_mₑ": 0.49, "effective_density_of_conduction_states_at_300_K_per_cm3": 8.7e+18, "conduction_bottom_at": "Γ", "distance_to_the_next_conduction_band_eV": 0.62, "hole_mass_mₑ": 6.5, "hole_masses_by_direction_mₑ": {"along b": 2.8, "along c": 13, "along a": 31}, "hole_density_of_states_mass_mₑ": 7.3, "effective_density_of_valence_states_at_300_K_per_cm3": 5e+20, "valence_top_at": "Γ", "distance_to_the_next_valence_band_eV": 0.0}, "ground_state": {"method": "r²SCAN", "program": "dft", "energy_above_hull_meV_per_atom": 0, "magnetic_order": "none"}, "run_times": {"this_property": ["r²SCAN single point with band energies, 6 runs (36 atoms, 24 k-points): from 18 s (bands at 30 k-points) to 2.2 min (bands at 320 k-points) on 16 vCPUs, summing to 7.4 min.", "BoltzTraP2, band interpolation and Boltzmann transport (36 atoms, 8 bands, 503 irreducible k-points): 15 s on 4 vCPUs (AMD EPYC).", "Together these used 2.0 vCPU-hours."]}}